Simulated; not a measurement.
{"formula": "Y2NiIrB2N2", "space_group": "P-4m2", "property": "electric field gradients and quadrupole couplings", "method": {"name": "r²SCAN", "program": "our DFT code", "known_error": "These runs use's own PAW data, which differ from the ground state's."}, "notes": ["The gradients are for atoms at rest. Vzz is the tensor's principal value of largest size. A coupling is the size of eQVzz/h, for the isotope's tabulated quadrupole moment Q (Stone, IAEA, INDC(NDS)-0833, 2021).", "Spin–orbit coupling is left out, which can move the gradients at and beside Ir. In our tests it moved some heavy elements' by next to nothing, and Bi's in Bi₂Se₃ by over half."], "caution": "Some of these results are doubtful; see the notes after them.", "values": {"sites": {"Y": {"Vzz_1e21_V_per_m2": -6.53, "asymmetry": 0.2}, "Ni": {"Vzz_1e21_V_per_m2": 4.61, "asymmetry": 0.0, "isotope": "61Ni", "quadrupole_coupling_size_MHz": 18.1, "highest_NQR_line_MHz": 9.04}, "Ir": {"Vzz_1e21_V_per_m2": 17.9, "asymmetry": 0.0, "Vzz_axis": "along c", "isotope": "191Ir", "quadrupole_coupling_size_MHz": 353, "highest_NQR_line_MHz": 177}, "B": {"Vzz_1e21_V_per_m2": -1.09, "asymmetry": 0.68, "isotope": "11B", "quadrupole_coupling_size_MHz": 1.07, "highest_NQR_line_MHz": 0.577}, "N": {"Vzz_1e21_V_per_m2": 0.62, "asymmetry": 0.64, "isotope": "14N", "quadrupole_coupling_size_MHz": 0.306, "highest_NQR_line_MHz": 0.278}}}, "structure": {"cell": {"a": 3.569, "c": 7.556}, "sites": [["Y", "2g", 0, 0.5, 0.3372], ["Ni", "1a", 0, 0, 0], ["Ir", "1b", 0.5, 0.5, 0], ["B", "2g", 0, 0.5, 0.8409], ["N", "2g", 0, 0.5, 0.6444]], "relaxed_in": "r²SCAN", "starting_structure": "a calculated one from the Open Quantum Materials Database"}, "ground_state": {"method": "r²SCAN", "program": "our DFT code", "energy_above_hull_meV_per_atom": 0, "magnetic_order": "none"}, "notes_on_the_results": {"notes": ["By Löwdin's projections in our DFT code, Ir's d orbitals hold 7.90 electrons, and dxy + dx²−y² − (dxz + dyz)/2 − dz² is −0.12, with z along the axis of Vzz. These counts move charge from anions to cations, so they compare only between sites with like neighbours, and to about 0.03 electron. A positive imbalance makes Vzz more positive, but uneven p orbitals, which aren't counted, often outweigh it.", "The gradient at Ir is less sure than the known error says.", "The gradient at Ni is less sure than the known error says. In our repeats of gradients over 0.3 × 10²¹ V/m² that passed our other checks, our DFT code's and VASP's sizes differed by over a quarter at 17 of 48 sites of Ni, against 4% of the sites of most other elements.", "At Y, Ni, B and N, a coarser mesh of k-points may change the gradient by up to a quarter, or by 0.04 × 10²¹ V/m² where it is small."]}, "run_times": {"this_property": ["Our DFT code, r²SCAN single point with electric field gradients (8 atoms, 4,046 k-points): 2.0 min on 4 vCPUs (Intel Xeon).", "Our DFT code, r²SCAN single point with electric field gradients on a coarser k-mesh as a check (8 atoms, 1,960 k-points): 18 s on 4 vCPUs (Intel Xeon).", "Our DFT code, r²SCAN single point (8 atoms, 968 k-points): 25 s on 4 vCPUs (AMD EPYC).", "Together these used 11 vCPU-minutes."]}}